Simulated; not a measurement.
{"step": "OCHC(O)O* + O* → OC(O)CO* + OH*", "face": "Cu(111)", "about": "Part of a network of reactions for the thermal atomic layer deposition of Cu on itself. The slab was cut from the crystal at rev-vdW-DF2's lattice (a = 3.608 Å), and is 6.2 Å thick, with its lowest 50% of atoms held. In rev-vdW-DF2's tests of this slab with Cl, CO and an adatom, a finer k-mesh than the energies' moved an energy of adsorption by up to 0.02 eV (1.4%), a wider cell (where the site was the same) by 0.03 eV (2.2%), and more held layers by 0.04 eV (3.0%), where the percentages are of those energies' mean size.", "method": "Plane-wave PAW DFT in our DFT code. rev-vdW-DF2 made the structures and vibrations, from starts that learned potentials proposed, and r²SCAN+rVV10, optB88-vdW and RPBE are single points on those structures. optB88-vdW is close kin to rev-vdW-DF2, so their agreement shows little, and RPBE has no dispersion, so it binds large fragments too weakly. A star marks what is adsorbed. Each fragment is alone in its cell on a clean face, where a film that grows is crowded and rough. Energies are electronic, with no zero-point energy unless they say so. The slab is Cu64, with its lowest 32 atoms held, in a cell of 0.90 nm² by 25 Å, with a dipole correction. Its k-mesh is 2×2 shifted for structures and 4×4 shifted for energies, which are extrapolated from a Gaussian smearing of 0.2 eV. Each energy had a search for lower electronic states. rev-vdW-DF2's also tested for a magnet, and the other methods have spin only where it found one. Wavenumbers are with the slab held still, so by the reduced mass the stretch of a bond to one of its atoms is too low, by up to about half where that atom is much the lighter. Reactants and products are each at their lowest found, and apart, from runs that aren't among those timed here. Atoms count as bonded within 1.22 times the sum of their covalent radii plus 0.1 Å, and hollows of different stacking aren't told apart.", "search": "The learned potential PET-MAD began 18 scans and 40 guesses with the bonds half made, and refined the lowest, which it also tried at 24 other places. Another learned potential climbed from 32 copies of the lowest tops. DFT tried 3 of the lowest paths, and a lower one may exist. Moves between sites and conformers are taken to be faster than the step. One calculator jumped between all these structures, which is the likely cause of any warning on its trajectory's energy.", "known_errors": ["Against 15 barriers of small molecules on Ru, Rh, Ir and NiAl, derived from measurements (three are those of functionals that match molecular beams, one of them RPBE), the mean absolute error was 0.41 eV (46% of the mean size) in rev-vdW-DF2, 0.50 (55%) in r²SCAN+rVV10, 0.35 (39%) in optB88-vdW and 0.16 (18%) in RPBE. On average rev-vdW-DF2 put the 7 from the gas 0.56 eV (77%) too low, the 5 splittings on the surface 0.29 eV (31%) too low and the 3 recombinations 0.28 eV (22%) too high. In rev-vdW-DF2, 29 differences between them of over 0.2 eV (0.87 on average) were 58% off, and 86% had the right sign. So rev-vdW-DF2 missed our pass mark (0.2 eV and 25%, with differences under 50% off and 85% right in sign). RPBE met it. Trends between faces are barely tested. No measured case had a halogen, a precursor or a large ligand, or was on Mo or a silicide.", "A random 162 steps were searched again on PET-MAD alone, about three times as hard and from another seed. In rev-vdW-DF2 its top was over 0.1 eV lower (about 14% of a typical barrier) in 24, and that much higher in 11. Only 10 of the lower ones were converged saddles that lead to the products, and those were at most 0.5 eV lower.", "As a test of the program alone, VASP made r²SCAN+rVV10 single points on the same structures for 1099 steps of smaller fragments without spin. Its barriers differed from our DFT code's by a mean 0.004 eV (0.6% of their mean size), and by at most 0.03."], "outcome": "The top is a saddle that was converged on DFT's forces, with a negative curvature along its mode. DFT relaxations from its two sides gave the structures before and after it. Those could stop at 0.05 eV/Å, so either may be a shelf and no true minimum.", "top_above_the_reactants_eV": {"rev-vdW-DF2": 0.7, "r²SCAN+rVV10": 0.79, "optB88-vdW": 0.74, "RPBE": 0.85, "range": "0.15 eV, 19% of their mean size (0.09 eV without RPBE)"}, "reaction_energy_eV": {"rev-vdW-DF2": 0.1, "r²SCAN+rVV10": -0.02, "optB88-vdW": 0.15, "RPBE": 0.42, "range": "0.44 eV, 255% of their mean size (0.17 eV without RPBE)", "signs": "too near zero to tell"}, "rates": {"about": "By transition-state theory, at kT/h over the highest in free energy of the top and the two sides, with no tunnelling, diffusion or count of equivalent paths. Where two fragments meet, a constant is per site, and is to be multiplied by both coverages. The adsorbate's atoms vibrate harmonically on a rigid slab, with imaginary modes and those under 50 cm⁻¹ raised to that, which understates the entropy of what is loosely bound.", "°C": [200, 300, 400], "forward": {"rev-vdW-DF2_zero_point_change_to_the_top_eV": -0.18, "rev-vdW-DF2_prefactor_over_the_top_at_300_°C_per_s": "3.0e+12", "log10_rate_constant_per_s": {"rev-vdW-DF2": [6.8, 7.8, 8.6], "r²SCAN+rVV10": [5.8, 7.1, 7.9], "optB88-vdW": [6.4, 7.6, 8.3], "RPBE": [5.2, 6.5, 7.5], "range": [1.6, 1.3, 1.1], "range_without_RPBE": [1.0, 0.7, 0.7]}}, "backward": {"rev-vdW-DF2_zero_point_change_to_the_top_eV": -0.12, "rev-vdW-DF2_prefactor_over_the_top_at_300_°C_per_s": "3.1e+12", "log10_rate_constant_per_s": {"rev-vdW-DF2": [7.3, 8.2, 8.8], "r²SCAN+rVV10": [5.0, 6.3, 7.3], "optB88-vdW": [7.5, 8.4, 9.0], "RPBE": [9.1, 9.7, 10.1], "range": [4.1, 3.4, 2.8], "range_without_RPBE": [2.5, 2.1, 1.7]}}}, "in_rev-vdW-DF2": {"apart": {"OCHC(O)O*": "O to 1 Cu (×2)", "O*": "O to 3 Cu", "OH*": "O to 3 Cu", "OC(O)CO*": "C to 1 Cu; O to 1 Cu (×2)"}, "along_the_path": {"before": {"eV_against_the_top_on_the_structures_mesh": -0.63, "parting_C2–H3_Å": 1.12, "forming_H3–O7_Å": 4.04, "bonded": "O to 1 Cu (×2); O to 3 Cu"}, "top": {"eV_against_the_top_on_the_structures_mesh": 0.0, "parting_C2–H3_Å": 1.44, "forming_H3–O7_Å": 1.18, "bonded": "O to 1 Cu (×2); O to 3 Cu"}, "after": {"eV_against_the_top_on_the_structures_mesh": -0.06, "parting_C2–H3_Å": 1.94, "forming_H3–O7_Å": 1.01, "bonded": "O to 1 Cu (×2); O to 3 Cu"}}, "at_the_top": {"bonds_to_the_slab_Å": {"O5–Cu(s)": [2.06], "O6–Cu(s)": [2.06], "O7–Cu(s)": [1.97, 1.98, 1.98]}, "own_bonds_Å": {"O1–C2": 1.18, "C2–C4": 1.56, "C4–O5": 1.26, "C4–O6": 1.26, "H3–O7": 1.18}, "bader_charge_e": -1.35, "bader_charges_e": {"O1": -1.03, "C2": 0.91, "H3": 0.43, "C4": 1.62, "O5": -1.12, "O6": -1.12, "O7": -1.03}, "work_function_eV": {"clean": 5.02, "with_it": 5.56}, "d_band_centre_of_the_bonded_atoms_when_clean_eV": -2.44, "largest_move_of_a_slab_atom_Å": 0.12, "wavenumbers_cm-1": "997i 55 90 92 132 155 214 252 295 305 376 486 495 536 737 773 1063 1199 1272 1549 1825", "structure_Å": "O1 0.00 0.00 4.56; C2 -0.10 0.07 3.38; H3 0.76 -0.43 2.34; C4 -1.21 0.71 2.48; O5 -0.93 1.87 2.07; O6 -2.07 -0.10 2.06; O7 1.20 -0.68 1.28; Cu(s) -1.29 2.28 0.08; Cu(s) -2.61 0.00 0.08; Cu(s) 2.60 0.07 0.09; Cu(s) -0.02 0.03 -0.10; Cu(s) 1.25 -2.26 0.09"}}, "run_times": ["a search for a fragment's poses with the learned potential PET-MAD (70 atoms): 833 s on 16 vCPUs (Intel Xeon).", "a search for a step's saddles with the learned potential PET-MAD (71 atoms): 816 s on 16 vCPUs (AMD EPYC).", "rev-vdW-DF2 search for a saddle and its ends in our DFT code, with the learned potential PET-MAD choosing the steps (71 atoms): 486 s on 16 vCPUs (AMD EPYC).", "rev-vdW-DF2 relaxation of a slab in our DFT code (64 atoms): 33 s on 16 vCPUs (AMD EPYC).", "rev-vdW-DF2 single point on a slab in our DFT code, with a search for lower electronic states, 3 runs (64 to 71 atoms): 22 to 578 s each on 16 vCPUs (AMD EPYC, Intel Xeon).", "r²SCAN+rVV10 single point on a slab in our DFT code, with a search for lower electronic states, 2 runs (64 to 71 atoms): 210 to 562 s each on 16 vCPUs (AMD EPYC, Intel Xeon).", "optB88-vdW single point on a slab in our DFT code, with a search for lower electronic states, 2 runs (64 to 71 atoms): 56 to 73 s each on 16 vCPUs (AMD EPYC, Intel Xeon).", "RPBE single point on a slab in our DFT code, with a search for lower electronic states, 2 runs (64 to 71 atoms): 50 to 74 s each on 16 vCPUs (AMD EPYC).", "searches for saddles and their ends with a learned potential, and not DFT (71 atoms): 11 s on one shared H100.", "rev-vdW-DF2 force constants of an adsorbate by finite differences in our DFT code, 2 runs (71 atoms): 694 to 700 s each on 16 vCPUs (Intel Xeon)."]}